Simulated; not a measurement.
{"formula": "YbMn4Al8", "space_group": "I4/mmm", "property": "altermagnetism and spin splitting", "method": {"name": "r²SCAN", "program": "dft", "known_error": "Its classing of a given order agreed with a second analysis for all 137 antiferromagnets in our tests, so it is as sure as the calculated order and structure."}, "notes": ["The values leave out spin–orbit coupling.", "The remaining notes are on the crystal's structure and ground state.", "r²SCAN binds trivalent Yb too weakly, by about 0.6 eV for each Yb atom beyond its usual error, and divalent YbCl₂ by 0.4, in our tests against measurement. It also puts Yb's filled 4f levels too high, which narrows the gap of a compound of divalent Yb or closes it.", "r²SCAN can give a metal moments that are too large, or that the real one lacks, and can choose the wrong order."], "caution": "The crystal's structure or ground state is in some doubt; see the notes after the results.", "structure": {"cell": {"a": 8.892, "c": 5.09}, "sites": [["Yb", "2a", 0, 0, 0], ["Mn", "8f", 0.25, 0.25, 0.25], ["Al", "8i", 0.3414, 0, 0], ["Al", "8j", 0.2789, 0.5, 0]], "relaxed_in": "r²SCAN", "starting_structure": "a calculated one from the Materials Project"}, "values": {"is_altermagnet": false, "largest_spin_moment_within_a_sphere_μB": 2.78, "best_other_order_less_best_altermagnet_meV_per_magnetic_atom": -62}, "ground_state": {"method": "r²SCAN", "program": "dft", "energy_above_hull_meV_per_atom": 1, "magnetic_order": "antiferromagnetic"}, "notes_on_the_results": {"notes": ["In the calculated order, spins are opposed in all of the Mn–Mn pairs at 2.54 Å. The real crystal's pattern can be another.", "It isn't an altermagnet, since a translation takes one spin's atoms to the other's, which makes the two spins' bands the same at every k-point. Of the orders that were searched, the best altermagnet lies 62 meV per Mn higher. That compares the best order of each sort on the structure and k-points of the search's rougher runs, and so leaves out what each gains by relaxing.", "The remaining notes are on the crystal's structure and ground state.", "A non-collinear magnetic order, of which none was calculated, is likely to be lower.", "Against the structure on which the magnetic orders were first compared, the lowest one's relaxation strains the crystal by up to 2.3%.", "Spin–orbit coupling takes the ground state's density of states at the Fermi level from 0.56 to 0.77 per eV per atom. So large a change may come from a sharp peak, and is then unreliable."]}}